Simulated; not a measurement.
{"formula": "LiH2F3", "space_group": "Pnma", "property": "lattice thermal conductivity", "of": {"temperature_K": 300}, "method": {"name": "the phonons' Boltzmann equation with three-phonon, four-phonon and isotope scattering, and wave-like tunnelling between branches, on forces from r²SCAN+rVV10", "program": "The DFT code, phono3py 4.13 and FourPhonon 1.3, with our own scripts for the force constants", "known_error": "Our test against measurement left out runs that failed such a check."}, "notes": ["The crystal is taken as perfectly ordered, and any mixing of its elements on one kind of site, as in a solid solution, would usually lower the conductivity, and greatly if their masses differ widely.", "An element's sites are numbered in the order in which the structure lists them.", "Wavevectors q are in the reciprocal axes of the conventional cell.", "The remaining notes are on the crystal's structure and ground state.", "The gap of a halide in r²SCAN+rVV10 is typically 25 to 35% too narrow, by our tests."], "caution": "Some of these results are doubtful; see the notes after them.", "structure": {"cell": {"a": 7.19, "b": 2.957, "c": 8.978}, "sites": [["Li", "4c", 0.1288, 0.25, 0.2304], ["H", "4c", 0.0925, 0.25, 0.6137], ["H", "4c", 0.3325, 0.25, 0.459], ["F", "4c", 0.2807, 0.25, 0.6019], ["F", "4c", 0.3704, 0.25, 0.3509], ["F", "4c", 0.4549, 0.25, 0.8685]], "relaxed_in": "r²SCAN+rVV10", "starting_structure": "a guess, made by putting other elements into another crystal's structure, and relaxing or resizing it with learned potentials"}, "values": {"conductivity_W_per_m_K": null}, "ground_state": {"method": "r²SCAN+rVV10", "program": "dft", "energy_above_hull_meV_per_atom": 0, "magnetic_order": "none"}, "notes_on_the_results": {"notes": ["The conductivity isn't settled, since much of the heat would pass by tunnelling between modes, which this method overestimates in a crystal of weakly bound layers, chains or molecules.", "The solution itself came to 3.09 W/(m K), as a mean over directions. That and the figures below may be far off, and count as no values. The force constants were fitted to the forces in 58 randomly displaced supercells, with Born charges found by perturbation theory with r²SCAN.", "By direction, the solution came to 3.27 W/(m K) along a, 3.53 along b and 2.48 along c. The lowest isn't settled, since much of it is tunnelling between modes, which this method overestimates across weakly bound layers or chains.", "The heat capacity is 3.17 MJ/(m³ K). In displacements as large as classical thermal motion's, the cubic forces are 27% of the harmonic ones. The strongest bonds set that figure, which says little of a loosely held atom. Over all the modes, most of which carry little heat, the phonons' widths are on average 7.7% of their frequencies, and would be 5.0% without four-phonon scattering. Four-phonon collisions make 21% of the scattering of those that carry the heat.", "Half of the heat is carried by phonons below 84 cm⁻¹, and nine tenths below 186, in a spectrum that reaches 2930 and whose widest gap runs from 1219 to 2346. Half is carried by free paths of over 6.0 nm, in modes that hold 2.1% of the heat capacity. Half is carried by phonons that are faster than 2.8 km/s, and half by those that live longer than 2.0 ps. These medians follow whichever modes still carry the heat, so more scattering can raise them.", "By frequency, 25% of the heat is carried below 50 cm⁻¹, and from there, in steps of 25 cm⁻¹, the shares are 20, 16, 14, 9, 5, 3, 3 and 1%, with 4% above 250. By branch, counted from the lowest at each wavevector, the first 6 carry 19, 19, 10, 18, 5 and 4%, and the other 66 together 25%.", "These are the 8 modes with the largest shares of the heat on this mesh of 325 wavevectors, each with its number of equivalent wavevectors, its frequency, speed and lifetime, and their joint share: branch 4 at q = (0, 0, 1/5), ×2, 42 cm⁻¹, 5.3 km/s, 11 ps, 2.7%; branch 4 at q = (1/5, 1/13, 0), ×4, 69 cm⁻¹, 5.1 km/s, 4.1 ps, 2.0%; branch 2 at q = (0, 1/13, 0), ×2, 26 cm⁻¹, 3.0 km/s, 20 ps, 1.9%; branch 4 at q = (1/5, 1/13, 1/5), ×8, 76 cm⁻¹, 4.8 km/s, 2.6 ps, 1.9%; branch 3 at q = (0, 1/13, 0), ×2, 45 cm⁻¹, 5.0 km/s, 7.0 ps, 1.9%; branch 2 at q = (0, 1/13, 1/5), ×4, 37 cm⁻¹, 3.1 km/s, 11 ps, 1.9%; branch 4 at q = (1/5, 0, 1/5), ×4, 67 cm⁻¹, 5.3 km/s, 3.5 ps, 1.9%; branch 4 at q = (1/5, 0, 0), ×2, 57 cm⁻¹, 5.8 km/s, 4.6 ps, 1.8%. The modes nearest Γ also stand for the longer waves that the mesh misses, so their shares, and those of the lowest frequencies, depend on the mesh. The four-phonon rates are sampled at random, so the lifetime and share of a mode that is scattered mostly that way can be far off.", "It would be 29% higher without four-phonon scattering, the same with one isotope of each element, and 1% lower by relaxation times, which treat every collision as resisting the flow. Tunnelling between modes gives 23% of it, or 0.70 W/(m K), which is left out of the shares of the heat above. Our own correction for the longest sound waves, which phono3py's mesh samples poorly, gives 9% of the conductivity. In grains of 100 nm, whose walls scatter every phonon, it is 2.82 W/(m K), or 91% as much. That includes 0.71 W/(m K) of tunnelling, which was calculated again with the walls' scattering added to the modes' widths. Of the heat in those grains, tunnelling aside, half is carried below 90 cm⁻¹ and nine tenths below 195, and the lowest three branches carry 45%. Tunnelling isn't calculated again for the mean values without four-phonon scattering and with one isotope of each element, but is held at 0.70 W/(m K).", "By the fitted force constants, the lowest optical mode at Γ is 43 cm⁻¹, moving the atoms mostly along b, with 88% of its kinetic energy on F (33% on F1 and 33% on F2) and 11% on Li; and the lowest mode of the waves that double the cell, at q = (0, 0, 1/2), is 33 cm⁻¹, moving the atoms mostly along b, with 87% of its kinetic energy on F (31% on F2 and 30% on F1) and 11% on Li. Under 40 cm⁻¹ the fit can be off by tens of cm⁻¹, and can hide a weak instability. A mode can be low because its atoms are heavy, so these shares needn't show which atom is held most loosely.", "At 300 K its phonons are strongly damped. Heat then also shifts their frequencies, which is left out, and can change the value by a third or more. The widths and the four-phonon share may be too high, and the conductivity too low, since the crystal has stiff bonds, with phonons up to 2930 cm⁻¹, and where such bonds swing, as in a molecular ion, this method can overstate four-phonon scattering. Hydrogen's zero-point motion is large, and its effect on the force constants is left out. In our test, r²SCAN gave LiH 1.5 times its measured conductivity, and NaH 3 times a pressed pellet's.", "In its harmonic spectrum, by frozen waves, a mode at Γ or on the zone's boundary is too soft, beside the calculation's noise, to be sure of its frequency or that it's real."]}, "run_times": {"this_property": ["Drawing of randomly displaced supercells: 3 s on 4 vCPUs (Intel Xeon).", "r²SCAN+rVV10 single point, 62 runs: from 4 s (72 atoms, 2×2×2 k-mesh) to 25 s (120 atoms, 10 k-points) on 16 vCPUs (Intel Xeon), summing to 11 min.", "r²SCAN DFPT permittivity and Born charges with their ground state (24 atoms, 60 k-points, further k-points of its own for the field's response): 9 s on 16 vCPUs (Intel Xeon).", "phono3py and FourPhonon, phonon Boltzmann transport with three-phonon scattering and randomly sampled four-phonon processes, after a fit of force constants to given forces (24 atoms, 325 three-phonon q-points): 5.0 min on 16 vCPUs (Intel Xeon).", "Together these used 4.3 vCPU-hours."]}}